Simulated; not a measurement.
{"formula": "Hf3Si2", "space_group": "P4/mbm", "property": "dilute substitutional solute", "of": {"solute": "Ir"}, "method": {"name": "r²SCAN supercell, relaxed in a fixed cell and corrected for its strain", "program": "dft", "known_error": "In pure non-magnetic metals, plain r²SCAN missed 22 measured heats of solution by 0.13 eV on average and up to 0.5, 32 changes of volume by 0.6 Å³ and up to 3.8, with transition metals' the worst, and 18 bindings with a vacancy by 0.07 eV and up to 0.2, and all three heats at saturation were 0.3 to 0.7 eV too high; no compound was checked."}, "notes": ["One atom of Ir took the place of one of Si or Hf in a supercell of 60 atoms that repeats every 9.9 Å, and the atoms were relaxed in the fixed cell. Each of three unlike sites was calculated.", "An element's sites are numbered in the order in which the structure lists them.", "The values leave out spin–orbit coupling."], "values": {"replaces": "Si", "heat_of_solution_from_its_element_eV": -0.58, "chemical_potential_of_the_replaced_atom_for_that_heat_from_its_element_eV": -1.33, "heat_of_solution_at_saturation_eV": 1.06, "change_of_volume_Å3_per_solute_atom": 4.7}, "structure": {"cell": {"a": 7.001, "c": 3.658}, "sites": [["Hf", "2a", 0, 0, 0], ["Hf", "4h", 0.1732, 0.6732, 0.5], ["Si", "4g", 0.3764, 0.8764, 0]], "relaxed_in": "r²SCAN", "starting_structure": "a calculated one from the Materials Project"}, "ground_state": {"method": "r²SCAN", "program": "dft", "energy_above_hull_meV_per_atom": 0, "magnetic_order": "none"}, "notes_on_the_results": {"notes": ["Its heat of solution on Si is −0.58 eV, counted from fcc Ir (space group Fm-3m), so dissolving it gives off heat. That is for the growth of the host that favours the solute most, with a chemical potential, counted from the element at 0 K, of −1.33 eV for Si, in equilibrium with solid Hf₂Si from the Materials Project. The heat would be −0.50 eV on Hf1 and 0.64 eV on Hf2, in the growth that favours each. So those differences needn't be site preferences. The Ir prefers the site of Si to that of Hf1 by 0.34 eV where the host is grown poorest in Si, and the site of Hf1 to that of Si by 0.33 eV where it is poorest in Hf. At saturation the heat on Si is 1.06 eV, with chemical potentials, counted from the elements at 0 K, of −1.63 eV for Ir and −1.33 eV for Si, in equilibrium with solid Hf₂Si from the Materials Project and solid HfIrSi (structure by analogy). That heat depends on how stable solid HfIrSi really is, for which only a predicted structure was used. The higher the heat at saturation, the less dissolves.", "With the Ir on Si, relaxing moves the nearest atoms: 1 Si by 0.02 Å outwards; 8 Hf by 0.01 Å outwards on average. The Ir ends 0.02 Å off the site, and as nearest neighbours has 1 Si at 2.49 Å and 8 Hf at 2.72 to 2.82 Å. By the cell's stress and the host's bulk modulus, each atom of Ir would swell the crystal by 4.7 Å³, or 26% of a mean atom's volume. The Ir has next to no moment.", "On Hf1 the Ir would change the volume by −11.5 Å³, and has 4 Si at 2.71 Å and 8 Hf at 3.14 Å. On Hf2 it would change the volume by −7.3 Å³, and has 6 Si at 2.57 to 2.88 Å and 5 Hf at 3.08 to 3.24 Å.", "No site between the atoms was calculated. Each cell was relaxed again after the Ir had been pushed 0.3 Å off its place, so that no symmetry could hold it. That gained no more than 0.02 eV. A lower form may still have been missed. Zero-point motion and the entropy of vibrations are left out."]}, "run_times": {"this_property": ["Choice of a supercell: 2 s on 16 vCPUs (AMD EPYC).", "r²SCAN single point (10 atoms, 768 k-points): 33 s on 4 vCPUs (AMD EPYC).", "r²SCAN single point, 2 runs (10 atoms, 768 k-points): 25 to 26 s each on 4 vCPUs (AMD EPYC).", "r²SCAN single point, 6 runs (60 atoms): from 55 s (3×3×3 k-mesh, spin-polarised) to 3.4 min (128 k-points) on 16 vCPUs (AMD EPYC), summing to 13 min.", "r²SCAN relaxation in a fixed cell, 9 runs (60 atoms, 3×3×3 k-mesh): from 32 s (4 steps) to 3.3 min (6 steps) on 16 vCPUs (AMD EPYC), summing to 17 min.", "Together these used 7.9 vCPU-hours.", "Its runs, timed or not, include those on the perfect crystal, but not any shared ones behind its elements' energies and its competing phases."]}}